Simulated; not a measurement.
{"formula": "RbCoSeCl6", "space_group": "P1", "property": "band gap", "method": {"name": "HSE06, without phonons or spin–orbit coupling", "program": "dft", "known_error": "In our tests on 44 magnetic insulators of 3d metals, HSE06 missed the measured gap, mostly an edge of absorption, by 0.7 eV on average, and was usually too wide."}, "notes": ["Whether the gap is direct is judged in the zone of the magnetic cell, which is twice as large as the crystal's primitive cell and folds its bands.", "The remaining notes are on the crystal's structure and ground state.", "r²SCAN+U+rVV10 can choose the wrong magnetic order, or give one to a crystal that really has none."], "caution": "The crystal's structure or ground state is in some doubt; see the notes after the results.", "structure": {"cell": {"a": 5.973, "b": 6.526, "c": 7.072, "alpha": 99.84, "beta": 69.51, "gamma": 87.29}, "sites": [["Rb", "1a", 0, 0, 0], ["Co", "1a", 0.5053, 0.5932, 0.1805], ["Se", "1a", 0.9717, 0.4618, 0.532], ["Cl", "1a", 0.156, 0.3785, 0.7323], ["Cl", "1a", 0.229, 0.7874, 0.4823], ["Cl", "1a", 0.5539, 0.7366, -0.0979], ["Cl", "1a", 0.4176, 0.2605, 0.1391], ["Cl", "1a", 0.7673, 0.1876, 0.5302], ["Cl", "1a", 0.8594, 0.5999, 0.2335]], "relaxed_in": "r²SCAN+U+rVV10 (U = 2.3 eV on Co)", "starting_structure": "a calculated one from the Alexandria database"}, "values": {"band_gap_eV": 1.61, "gap_type": "indirect", "least_direct_gap_eV": 1.73, "sizes_of_the_largest_moments_within_atomic_spheres_μB": {"Co": 2.59, "Se": 0.33, "Cl": 0.12}}, "ground_state": {"method": "r²SCAN+U+rVV10", "program": "dft", "energy_above_hull_meV_per_atom": 110, "band_gap_eV": 0.84, "magnetic_order": "antiferromagnetic"}, "notes_on_the_results": {"notes": ["The remaining notes are on the crystal's structure and ground state.", "The crystal's relaxation moved far from the starting structure."]}, "run_times": {"this_property": ["HSE06 single point with band energies (18 atoms, 18 k-points, bands at 7 k-points, spin-polarised): 82 s on 32 vCPUs (Intel Xeon)."]}}